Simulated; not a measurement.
{"formula": "DyZnPO", "space_group": "R-3m", "property": "phonon spectrum", "method": {"name": "harmonic phonons by finite displacements in r²SCAN", "program": "Our DFT code for the forces and phonopy 4.13 for the interpolation, with our own scripts for the force constants and sums", "known_error": "In our tests of r²SCAN on insulators without moments, the highest optical frequency at Γ, without any longitudinal shift, was typically 1.3% from the measured one (91 crystals) and the entropy at 298 K 1.2% (62), with nine in ten within about 6 and 4%, but one soft polar mode was 30% too low."}, "notes": ["The force constants are from frozen waves at 8 distinct wavevectors, on a superlattice that is at least 15 Å across.", "The LO–TO splitting is from Born charges and ε∞ found by perturbation theory in our DFT code with r²SCAN.", "The optical frequencies at Γ are without the shift of the longitudinal modes.", "The sums over the modes are given whether or not the crystal survives to each temperature, and leave out anharmonicity and thermal expansion.", "The sums also lack the part of the 4f electrons that are held in the core.", "An instability between the calculated wavevectors could be missed, as could a weak one to a uniform strain.", "The Debye temperature is that of a Debye spectrum with the same mean frequency, and can lie far from the usual one, which rests on the sound waves.", "The dispersion's lines are in the reciprocal axes of the conventional cell, and run from Γ up to the wave that doubles the primitive cell. A point with * is interpolated, which is least sure for the lowest branches, and can make a real mode imaginary. At ζ = 0 the longitudinal modes have their shift for that direction.", "Wavevectors q are in the reciprocal axes of the conventional cell.", "Our tests of these vibrations against measurement had no crystal with a partly filled 4f shell in the core.", "The remaining notes are on the crystal's structure and ground state.", "Dy is calculated as trivalent, with its 4f electrons held in the core, so their moment and levels are left out. Its PAW file is pslibrary's, regenerated with an added f projector that was set by agreement with VASP.", "The gap in r²SCAN is typically 20 to 30% too narrow, by our tests."], "caution": "The crystal's structure or ground state is in some doubt; see the notes after the results.", "structure": {"cell": {"a": 3.869, "c": 30.236}, "sites": [["Dy", "6c", 0, 0, 0.1203], ["Zn", "6c", 0, 0, 0.3037], ["P", "6c", 0, 0, 0.3879], ["O", "6c", 0, 0, 0.1945]], "relaxed_in": "r²SCAN", "starting_structure": "a calculated one from the Materials Project"}, "values": {"has_imaginary_modes": false, "highest_frequency_cm-1": 569, "optical_frequencies_at_gamma_cm-1": [81, 81, 88, 88, 111, 111, 136, 136, 182, 231, 296, 296, 307, 307, 325, 336, 336, 407, 407, 470, 472], "highest_longitudinal_frequency_at_gamma_cm-1": 568, "frequencies_at_zone_boundary_cm-1": {"q = (0, 0, 3/2)": [36, 36, 61, 61, 74, 98, 102, 102, 106, 106, 139, 191, 296, 296, 307, 307, 315, 324, 338, 338, 406, 406, 472, 569], "q = (0, 1/2, 1)": [82, 88, 91, 106, 109, 114, 119, 124, 157, 160, 179, 190, 265, 283, 290, 317, 328, 336, 353, 366, 369, 420, 488, 508], "q = (1/2, 0, 1/2)": [84, 86, 91, 102, 114, 118, 118, 118, 158, 162, 178, 182, 264, 282, 290, 316, 328, 341, 348, 368, 370, 420, 486, 510]}, "dispersion_cm-1": {"(ζ, 0, 0)": {"ζ = 0": [0, 0, 0, 81, 81, 88, 92, 111, 111, 136, 136, 182, 231, 296, 307, 307, 319, 325, 337, 407, 407, 424, 470, 472], "ζ = 3/8*": [77, 89, 90, 93, 115, 115, 118, 119, 153, 162, 167, 177, 255, 285, 294, 316, 325, 340, 347, 362, 387, 419, 485, 506], "ζ = 3/4": [65, 70, 84, 87, 104, 113, 118, 126, 134, 141, 149, 176, 238, 294, 306, 310, 323, 334, 342, 367, 401, 414, 488, 497], "ζ = 9/8*": [44, 48, 67, 74, 94, 102, 109, 110, 118, 120, 136, 182, 237, 299, 301, 311, 322, 328, 332, 393, 398, 409, 479, 516], "ζ = 3/2": [82, 88, 91, 106, 109, 114, 119, 124, 157, 160, 179, 190, 265, 283, 290, 317, 328, 336, 353, 366, 369, 420, 488, 508]}, "(ζ, ζ, 0)": {"ζ = 0": [0, 0, 0, 81, 81, 88, 92, 111, 111, 136, 136, 182, 231, 296, 307, 307, 319, 325, 337, 407, 407, 424, 470, 472], "ζ = 1/6*": [76, 77, 92, 102, 104, 112, 124, 126, 142, 142, 153, 173, 243, 288, 306, 319, 324, 338, 341, 363, 387, 426, 491, 491], "ζ = 1/4": [92, 97, 107, 109, 110, 115, 130, 140, 153, 162, 166, 168, 253, 280, 297, 328, 331, 346, 346, 353, 375, 433, 494, 497], "ζ = 1/3*": [99, 100, 107, 110, 115, 121, 138, 148, 160, 163, 166, 166, 256, 276, 296, 331, 331, 340, 347, 362, 369, 441, 495, 495], "ζ = 1/2": [82, 88, 91, 106, 109, 114, 119, 124, 157, 160, 179, 190, 265, 283, 290, 317, 328, 336, 353, 366, 369, 420, 488, 508]}, "(0, 0, ζ)": {"ζ = 0": [0, 0, 0, 81, 81, 88, 88, 111, 111, 136, 139, 182, 296, 296, 307, 307, 313, 325, 337, 337, 407, 407, 472, 568], "ζ = 3/8*": [12, 12, 22, 77, 77, 91, 91, 111, 111, 132, 139, 184, 296, 296, 307, 307, 313, 325, 337, 337, 407, 407, 472, 568], "ζ = 3/4*": [23, 23, 43, 71, 71, 96, 96, 110, 110, 121, 139, 187, 296, 296, 307, 307, 314, 324, 337, 337, 407, 407, 472, 569], "ζ = 9/8*": [32, 32, 63, 64, 64, 100, 100, 107, 108, 108, 139, 190, 296, 296, 307, 307, 314, 324, 338, 338, 406, 406, 472, 569], "ζ = 3/2": [36, 36, 61, 61, 74, 98, 102, 102, 106, 106, 139, 191, 296, 296, 307, 307, 315, 324, 338, 338, 406, 406, 472, 569]}}, "density_of_states": {"bin_width_cm-1": 40, "percent_of_modes": [0, 4, 24, 14, 9, 1, 4, 10, 15, 6, 5, 0, 8, 0, 0]}, "mean_frequency_cm-1": 240, "mean_frequency_by_element_cm-1": {"Dy": 128, "Zn": 148, "P": 289, "O": 396}, "debye_temperature_of_the_mean_frequency_K": 461, "widest_gap_cm-1": 36, "branch_groups": [{"branches": 12, "range_cm-1": [0, 191], "kinetic_energy_percent": {"Dy": 48, "Zn": 43}}, {"branches": 10, "range_cm-1": [227, 441], "kinetic_energy_percent": {"P": 50, "O": 39}}, {"branches": 2, "range_cm-1": [470, 569], "kinetic_energy_percent": {"O": 96}}], "zero_point_energy_meV_per_atom": 44.7, "vibrational_free_energy_meV_per_atom": {"50 K": 44, "100 K": 42, "200 K": 27, "298 K": 4, "600 K": -110, "1000 K": -318}, "vibrational_entropy_J_per_K_mol_atoms": {"50 K": 2.4, "100 K": 8.3, "200 K": 19.1, "298 K": 27.3, "600 K": 43.5, "1000 K": 55.9}, "isochoric_heat_capacity_J_per_K_mol_atoms": {"50 K": 5.4, "100 K": 11.9, "200 K": 19.0, "298 K": 21.8, "600 K": 24.1, "1000 K": 24.6}, "isochoric_specific_heat_at_298_K_J_per_g_K": 0.318, "mean_on_site_force_constant_N_per_m": {"Dy": 189, "Zn": 104, "P": 165, "O": 156}, "rms_displacement_along_one_axis_at_298_K_Å": {"Dy": 0.067, "Zn": 0.091, "P": 0.076, "O": 0.077}, "rms_displacement_along_one_axis_at_0_K_Å": {"Dy": 0.031, "Zn": 0.046, "P": 0.047, "O": 0.055}, "rms_displacement_by_axis_at_298_K_Å": {"Dy": {"c": 0.067, "perpendicular to c": 0.067}, "Zn": {"c": 0.1, "perpendicular to c": 0.087}, "P": {"c": 0.076, "perpendicular to c": 0.076}, "O": {"c": 0.073, "perpendicular to c": 0.079}}}, "ground_state": {"method": "r²SCAN", "program": "our DFT code", "energy_above_hull_meV_per_atom": 0, "magnetic_order_without_4f_moments": "none"}, "notes_on_the_results": {"notes": ["The zone's boundary is listed only where a wave doubles the cell. The softest mode there has 78% of its kinetic energy on Dy, and moves the atoms mostly perpendicular to c.", "The remaining notes are on the crystal's structure and ground state.", "Learned potentials relaxed some other structures of this formula and put them higher, and DFT didn't calculate them, so one may still be lower."]}, "run_times": {"this_property": ["Our DFT code, r²SCAN single point, 9 runs (8 atoms, 256 k-points): 11 to 37 s each on 4 vCPUs (AMD EPYC), summing to 4.7 min.", "Our DFT code, r²SCAN single point, 48 runs: from 13 s (16 atoms, 128 k-points) to 45 s (32 atoms, 64 k-points) on 16 vCPUs (AMD EPYC), summing to 24 min.", "Our DFT code, r²SCAN DFPT permittivity and Born charges with their ground state (8 atoms, 121 k-points, 864-point k-mesh for the field's response in a reduced basis, 2,560-point k-mesh for the sum of the electric susceptibility): 4.5 min on 16 vCPUs (AMD EPYC).", "phonopy, phonon spectrum and thermal properties from given force constants (8 atoms): 2 s on 4 vCPUs (Intel Xeon).", "phonopy, phonon density of states from given force constants (8 atoms): 2 s on 4 vCPUs (Intel Xeon).", "phonopy, phonon dispersion from given force constants (8 atoms): 1 s on 4 vCPUs (Intel Xeon).", "Together these used 7.8 vCPU-hours."]}}